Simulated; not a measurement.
{"formula": "WMoS4", "space_group": "Cmm2", "property": "vacancy", "of": {"defect": "W vacancy", "charge": 0}, "method": {"name": "r²SCAN+rVV10 supercell, relaxed in a fixed cell", "program": "our DFT code", "known_error": "In 25 pure metals the vacancy's energy was 0.3 eV from the measured one on average and up to 1.1 eV off, and five vacancies other than O's in compounds with a gap were 0.2 to 1.1 eV too low; no alloy or metallic compound was checked, and of magnetic compounds only two oxides, whose O vacancies were 0.3 and 0.9 eV too high."}, "notes": ["It is in a supercell of 60 atoms that repeats every 11.0 Å.", "In the compound the chemical potential of W is at most its element's, and wherever it is lower, the vacancy costs less by as much.", "A hybrid might put the form with bonded anions lowest, since a functional without exact exchange favours holes that are spread out. HSE with 34.5% exact exchange and spin–orbit coupling puts the Te–Te pair of CdTe's Cd vacancy 0.52 eV under the tetrahedral form (Kavanagh et al., arXiv:2103.00984).", "Only the neutral defect was calculated, though in a crystal with a gap a charged one may cost less.", "The values leave out spin–orbit coupling."], "caution": "Some of these results are doubtful; see the notes after them.", "structure": {"cell": {"a": 3.179, "b": 12.644, "c": 5.488}, "sites": [["W", "2a", 0, 0, 0], ["Mo", "2b", 0, 0.5, 0.4978], ["S", "4e", 0, 0.1233, 0.3318], ["S", "4e", 0, 0.3769, 0.833]], "relaxed_in": "r²SCAN+rVV10", "starting_structure": "a calculated one from the Open Quantum Materials Database"}, "values": {"formation_energy_with_its_atom_put_in_its_element_eV": 7.13, "element_as": "bcc W (space group Im-3m)", "change_of_net_moment_muB": 0.0, "is_lower_by_another_search": true}, "ground_state": {"method": "r²SCAN+rVV10", "program": "our DFT code", "energy_above_hull_meV_per_atom": 3, "magnetic_order": "none"}, "notes_on_the_results": {"notes": ["With no atom moved, it would take 7.44 eV in a run without spin, and perhaps far less with spin.", "Relaxing moves the nearest atoms: 6 S by 0.06 Å outwards on average.", "The crystal's gap in r²SCAN+rVV10 is 1.07 eV, and the vacancy leaves 2.0 empty states in it, about 0.6 eV above the valence band, and 4.0 empty states about 0.1 eV above the valence band.", "A learned potential (PET-OMat) gave DFT its first guess. It also pushed the atoms around this vacancy to look for other minima, and the lowest that it reached in that way led DFT to a higher form. Six further starting structures for DFT had a new bond or two between the vacancy's anions. Those gave no clearly lower form. Also relaxed: the same site from a pushed guess, 0.11 eV higher (its largest move is S's 0.66 Å and its shortest new contact is S–S at 2.05 Å); the same site from a starting structure with bonded anions, 0.29 eV higher (its largest move is S's 0.64 Å and its shortest new contact is S–S at 2.07 Å); the same site from a starting structure with bonded anions, 0.86 eV higher (its largest move is S's 0.56 Å and its shortest new contact is S–S at 2.08 Å); the same site from a starting structure with bonded anions, 1.01 eV higher.", "Our separate study of its charges, by VASP in the same functional, gave the neutral vacancy 6.79 eV against its element. So a lower form may have been missed here, though that study's supercell and single k-point may account for a few tenths of an eV.", "The remaining notes are on the crystal's structure and ground state.", "At its size, the gap in r²SCAN+rVV10 is typically 20 to 40% too narrow, by our tests, and can be under half the real one."]}, "run_times": {"this_property": ["The learned potential PET-OMat, relaxations of a supercell with a vacancy (59 atoms, 1 defect position): 28 s on 16 vCPUs (AMD EPYC).", "Our DFT code, r²SCAN+rVV10 relaxation in a fixed cell, 11 runs (8 k-points): from 25 s (59 atoms, 6 steps) to 94 s (59 atoms, spin-polarised, 7 steps) on 16 vCPUs (AMD EPYC), summing to 8.8 min.", "Our DFT code, r²SCAN+rVV10 single point, 19 runs (59 atoms): from 13 s (8 k-points) to 70 s (8 k-points, spin-polarised) on 16 vCPUs (AMD EPYC), summing to 12 min.", "Our DFT code, r²SCAN+rVV10 single point, 2 runs (6 atoms): 5 s (160 k-points) and 7 s (80 k-points) on 4 vCPUs (AMD EPYC).", "Together these used 5.7 vCPU-hours.", "Its runs, timed or not, include those on the perfect crystal, but not any shared ones behind its element's energy."]}}